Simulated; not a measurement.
{"formula": "FeSe", "space_group": "P4/nmm", "property": "magnetocrystalline anisotropy and orbital moments", "method": {"name": "r²SCAN with spin–orbit coupling, by second variation with a local stand-in for r²SCAN's exchange–correlation kernel in the spins' response", "program": "dft", "known_error": "On insulators with first-row d³ or high-spin d⁵ ions in our tests, it missed the measured anisotropy by up to 0.35 meV per magnetic atom."}, "notes": ["The finest k-mesh has 1,000 points, with 100 empty bands and a smearing of 0.05 eV.", "In the calculated order, spins are opposed in half of the Fe–Fe pairs at 2.76 Å and in all at 3.91 Å. The real crystal's pattern can be another.", "The remaining notes are on the crystal's structure and ground state.", "In square sheets of Fe in tetrahedra, r²SCAN gives moments that are too large, and often a gap. Real crystals with such sheets are mostly metals, with smaller moments or, as in FeSe and LiFeAs, no magnetic order.", "r²SCAN+rVV10 can choose the wrong magnetic order, or give one to a crystal that really has none."], "caution": "Some of these results are doubtful; see the notes after them.", "structure": {"origin_choice": 2, "cell": {"a": 3.91, "c": 5.496}, "sites": [["Fe", "2a", 0.75, 0.25, 0], ["Se", "2c", 0.25, 0.25, 0.2609]], "relaxed_in": "r²SCAN+rVV10", "starting_structure": "a measured one from the Crystallography Open Database"}, "values": {"anisotropy_constant_MJ_per_m3": null}, "ground_state": {"method": "r²SCAN+rVV10", "program": "dft", "energy_above_hull_meV_per_atom": 0, "magnetic_order": "antiferromagnetic"}, "notes_on_the_results": {"notes": ["None of the figures below is given as a value, since r²SCAN gives its sheets of Fe a gap and moments that are probably false, and with those it orders FeTe at ten times its measured temperature.", "Spin–orbit coupling is added to the collinear state by second variation. In r²SCAN the spin moments within atomic spheres are Fe ±3.05 μB. Without spin–orbit coupling, and on a rough k-mesh, the gap is about 0.7 eV.", "The easiest direction comes out as [1 −1 0]. Spins along c cost 0.068 meV per magnetic atom more, and along [110], the hardest, 0.143. The barrier between the first two is K = 0.259 MJ/m³, to within about 0.008 from the k-points and their smearing. In our tests on insulators semilocal functionals have missed by as much as this K, so which direction is easiest is in some doubt. The order has less symmetry than the crystal, and these directions are for one of its domains.", "In meV per magnetic atom, the energy along c less that along [1 −1 0] is made of −0.001 from spin–orbit coupling in second variation and +0.069 from the dipolar fields of every atom's moment, an anion's too (without a sample's shape). Half the change in each element's spin–orbit energy is Fe −0.092, Se +0.087. That splits what two elements cause together equally between them, and would add up to the first part if second order were exact.", "Orbital moments within atomic spheres, in second variation, with the spins along [1 −1 0] and then along c, and positive where parallel to the atom's spin: Fe 0.063 and 0.057 μB.", "The elements' parts nearly cancel, so second variation may be far off a self-consistent result.", "The remaining notes are on the crystal's structure and ground state.", "Its volume ends 7% larger than in the measured structure from which it began, which is beyond the usual error.", "Only estimates put some other structures of this formula higher, so one may still be lower. They rest partly on a stored DFT result in the DFT code's r²SCAN, shifted by a fit to the scale of the DFT code's r²SCAN+rVV10, and partly on structures that a learned potential relaxed, and DFT didn't.", "In its magnetic order, a distortion strains the crystal by up to 2.6%, which is averaged out in the structure that is given."]}, "run_times": {"this_property": ["r²SCAN single point with force-theorem magnetic anisotropy (8 atoms, 5×5×5 k-mesh, spin-polarised): 79 s on 4 vCPUs (AMD EPYC).", "r²SCAN single point with force-theorem magnetic anisotropy (8 atoms, 5×5×5 k-mesh, 10×10×10 k-mesh for the non-self-consistent bands, spin-polarised): 33 s on 16 vCPUs (AMD EPYC).", "pymatgen, Ewald sums of magnetic dipoles: 1 s on 4 vCPUs (Intel Xeon).", "Together these used 14 vCPU-minutes."]}}